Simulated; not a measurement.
{"formula": "Na2PuCl5", "space_group": "Cmcm", "property": "orbital make-up of the electronic states", "method": {"name": "r²SCAN+U (U = 1 eV on Pu), with Löwdin's projections of the states", "program": "dft", "known_error": "We haven't tested it with a U on an f shell, and without a U another choice of orbitals often changes a share by 10 to 60% of itself, and typically moves a centre by 0.1 eV, or by 0.3 for an early metal's d and 0.7 for a metal's p."}, "notes": ["The DFT code projects the states on free atoms' orbitals, made orthogonal by Löwdin's method, and our own script averages over energy, so counts and shares are approximate.", "A shell's centre is the mean energy of the middle 80% of its filled states, over all its element's atoms, and its marks are the means around their 10% and 90% points. Its count includes its share of the bonds, so a formally empty shell has one too.", "Energies are from the valence-band top, and states are counted down to −12 eV, or −17 for Pu 6d and Cl 3p. A shell may have gaps between its marks, so its centre is a mean and needn't be a level. Weight in a distant band can pull a mark far out, and the centre too.", "The U lowers the filled states of the shell that it acts on and raises the empty ones, so these figures depend on its size.", "In reality the 5f states of Pu are much changed by spin–orbit coupling and by correlation, which are left out, so their figures are only a rough guide.", "The shares of the highest filled and the lowest empty state are means over any states that are degenerate with them. Those within 0.3 eV can differ, since a flatter band nearby can outweigh that state.", "The rest of the states lies in shells that aren't named, such as most elements' outer s, or in no orbital, as between the atoms. Most metals' empty p shells aren't projected on, so their neighbours' counts and shares take in part of that weight.", "The d shell of Pu is wide enough to take in part of the neighbours' states, so its weight in the filled states can be too high.", "The remaining notes are on the crystal's structure and ground state.", "r²SCAN+U can choose the wrong magnetic order, or give one to a crystal that really has none."], "caution": "The crystal's structure or ground state is in some doubt; see the notes after the results.", "structure": {"cell": {"a": 5.404, "b": 13.54, "c": 13.726}, "sites": [["Na", "8f", 0, 0.1465, 0.0548], ["Pu", "4c", 0, 0.8091, 0.25], ["Cl", "4c", 0, 0.255, 0.25], ["Cl", "8f", 0, 0.0459, 0.6195], ["Cl", "8f", 0, 0.3086, 0.5852]], "relaxed_in": "r²SCAN+U (U = 1 eV on Pu)", "starting_structure": "a calculated one from the Alexandria database"}, "values": {"filled_shells": {"Pu 6d": {"electrons_per_atom": 1.7, "centre_eV": null, "lower_mark_eV": null, "upper_mark_eV": -2.4}, "Pu 5f": {"electrons_per_atom": 5.2, "centre_eV": -0.68, "lower_mark_eV": -2.3, "upper_mark_eV": -0.1}, "Cl 3p": {"electrons_per_atom": 5.5, "centre_eV": -2.7, "lower_mark_eV": -3.8, "upper_mark_eV": -1.9}}, "shares_within_0.3_eV_of_the_valence_band_top_percent": {"Pu 5f": 95, "Cl 3p": 4, "the rest": 1}, "shares_within_0.3_eV_of_the_conduction_band_bottom_percent": {"Pu 5f": 92, "Cl 3p": 6, "Pu 6d": 1, "the rest": 2}, "shares_of_the_highest_filled_state_percent": {"Pu 5f": 96, "Cl 3p": 3, "the rest": 1}, "shares_of_the_lowest_empty_state_percent": {"Pu 5f": 95, "Cl 3p": 4, "the rest": 1}, "other_spins_edge_below_the_valence_band_top_eV": 1.56, "other_spins_edge_above_the_conduction_band_bottom_eV": 1.65, "top_and_bottom_have_opposite_spins": false}, "ground_state": {"method": "r²SCAN+U", "program": "dft", "energy_above_hull_meV_per_atom": 50, "magnetic_order": "ferromagnetic", "kind_of_order_is_decided_in_this_method": false}, "notes_on_the_results": {"notes": ["Part of Pu 6d lies far down, among the s bands, which pull its lower mark down to −14.9 eV, and can pull its centre too, which comes out at −5.75 eV, so neither is given as a value.", "The remaining notes are on the crystal's structure and ground state.", "The ground state's moments on plutonium are the spins alone, without the orbital moments that spin–orbit coupling brings. The real moments on plutonium, and their order, may be quite different, or they may vanish.", "The magnetic order is undecided, since the lowest states are too close to rank with confidence.", "The electrons with a U may settle in several states, and this is the lowest that a search found in this cell."]}, "run_times": {"this_property": ["r²SCAN+U single point with density of states (16 atoms, 75 k-points, 484-point k-mesh for the density of states, spin-polarised): 2.0 min on 16 vCPUs (Intel Xeon)."]}}